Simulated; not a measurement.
{"formula": "Mo2Mn3Co", "space_group": "R-3m", "property": "relaxed structure and formation energy", "method": {"name": "r²SCAN", "program": "dft", "known_error": "On magnetic metals in our tests, it missed measured formation enthalpies by 0.08 eV per atom and volumes by 2% on average. Its competing phases and elements may have used any of our builds. Put on one zero, their energies agreed within 0.13 meV per atom in nine of ten, but about one magnetic run in fifty ended in another state."}, "notes": ["A learned potential took the relaxation's first steps, and DFT finished it. No distortion of lower symmetry was looked for, except any that an order of spins or orbitals brings, so the crystal may be unstable against one.", "The hull is built from a list of measured and predicted phases of these elements, in the same method. Most of those were relaxed by a learned potential and then loosely by DFT, which in a few left the potential's cell as it was.", "In our tests the cohesive energies of 22 transition metals missed by 0.4 eV per atom on average, and a compound carries its elements' errors in proportion.", "The states at the Fermi level are averaged over about 0.1 eV.", "The formation energy is relative to bcc Mo, antiferromagnetic δ-Mn (lower in r²SCAN than its usual form) and ferromagnetic fcc Co (lower in r²SCAN than its usual form).", "Our list of phases has no other structure of this formula, so none was compared.", "r²SCAN puts the magnetic metals Cr, Fe and Co too low in energy beside many of their compounds, so one that has been made can seem unstable, most of all where that element is among its competing phases. In our tests, the formation energies of CoSb, Co₂P, Zr₂Co, HfCo₂, FeGe, FeSi and Cr₃Si lay about 0.1 to 0.2 eV per atom above measured ones, but those of Pt's alloys with Cr or Fe (CrPt₃, FePt, FePt₃ and Fe₃Pt) lay about as far below.", "r²SCAN can give a metal moments that are too large, or that the real one lacks, and can choose the wrong order."], "caution": "Some of these results are doubtful; see the notes after them.", "structure": {"cell": {"a": 4.783, "c": 11.723}, "sites": [["Mo", "6c", 0, 0, 0.3751], ["Mn", "9d", 0.5, 0, 0.5], ["Co", "3a", 0, 0, 0]], "relaxed_in": "r²SCAN", "before_relaxation": {"source": "a calculated one from the Alexandria database", "space_group": "R-3m", "cell": {"a": 4.654, "c": 11.817}, "sites": [["Mo", "6c", 0, 0, 0.3752], ["Mn", "9d", 0.5, 0, 0.5], ["Co", "3a", 0, 0, 0]]}}, "values": {"formation_energy_eV_per_atom": 0.105, "energy_above_hull_meV_per_atom": 218, "cohesive_energy_eV_per_atom": 4.17, "band_gap_eV": 0.0, "states_at_fermi_level_per_eV_per_atom": 0.81, "unenhanced_sommerfeld_coefficient_mJ_per_K2_per_mol_of_atoms": 1.9, "density_g_per_cm3": 8.92, "volume_Å3_per_atom": 12.9, "magnetic_order": "ferrimagnetic", "kind_of_order_is_decided_in_this_method": true, "net_moment_μB_per_formula_unit": 2.33, "dimensions_of_bonding": 3, "is_polar": false, "nearest_neighbours_Å": {"Mn–Co": 2.39, "Mn–Mn": 2.39, "Mo–Mn": 2.8}, "neighbours": {"Mo": "9 Mn (6 at 2.80 and 3 at 2.81 Å), 3 Co at 2.80 Å and 4 Mo at 2.93 Å", "Mn": "4 Mn at 2.39 Å, 2 Co at 2.39 Å and 6 Mo (4 at 2.80 and 2 at 2.81 Å) [icosahedron]", "Co": "6 Mn at 2.39 Å and 6 Mo at 2.80 Å [icosahedron]"}, "lowest_mixture_of_other_formulas": [{"formula": "Mn2Co", "space_group": "I4/mmm", "share_of_atoms": 0.5, "formation_energy_eV_per_atom": -0.227, "structure_is_from": "our own calculations"}, {"formula": "Mo", "share_of_atoms": 0.333}, {"formula": "Mn", "share_of_atoms": 0.167}], "energy_above_that_mixture_meV_per_atom": 218}, "notes_on_the_results": {"notes": ["A non-collinear magnetic order, of which none was calculated, is likely to be lower.", "In its magnetic order, a distortion strains the crystal by up to 1.2%, which is averaged out in the structure that is given."]}, "run_times": {"relaxation_and_ground_state": ["The learned potential PET-OMat, first guess at the structure, which DFT may not use (6 atoms): 10 s on 4 vCPUs (AMD EPYC).", "r²SCAN single point, 13 runs: from 6 s (6 atoms, 432 k-points, light settings) to 27 s (12 atoms, 242 k-points, spin-polarised, light settings) on 4 vCPUs (AMD EPYC), summing to 3.0 min.", "r²SCAN single point, 8 runs (spin-polarised): from 12 s (12 atoms, 242 k-points, light settings) to 44 s (12 atoms, 750 k-points) on 16 vCPUs (AMD EPYC), summing to 2.8 min.", "r²SCAN relaxation, 4 runs (spin-polarised): from 15 s (6 atoms, 8×8×8 k-mesh, 12 steps) to 51 s (12 atoms, 240 k-points, 8 steps) on 16 vCPUs (AMD EPYC), summing to 1.9 min.", "r²SCAN relaxation (6 atoms, 8×8×8 k-mesh, 6 steps): 12 s on 4 vCPUs (AMD EPYC).", "r²SCAN single point, 2 runs (6 atoms, spin-polarised, light settings): 19 s (7×7×7 k-mesh) and 22 s (484 k-points) on 4 vCPUs (AMD EPYC).", "r²SCAN single point with band energies (6 atoms, 1,080 k-points, bands at 744 k-points, spin-polarised): 31 s on 16 vCPUs (AMD EPYC).", "Together these used 99 vCPU-minutes."]}}